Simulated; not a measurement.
{"formula": "YFeRuP2", "space_group": "I-4m2", "property": "magnetic ground state among collinear orders", "method": {"name": "r²SCAN", "program": "dft", "known_error": "On metals of V to Ni other than oxides and halides in our tests, it told rightly whether a magnet has a net moment or is an antiferromagnet in 82 of 96, made strong magnets' net moments 14% too large on average, and gave moments to 13 of 22 that have no magnetic order. Its competing phases and elements may have used any of our builds. Put on one zero, their energies agreed within 0.13 meV per atom in nine of ten, but about one magnetic run in fifty ended in another state."}, "notes": ["r²SCAN puts the magnetic metals Cr, Fe and Co too low in energy beside many of their compounds, so one that has been made can seem unstable, most of all where that element is among its competing phases."], "structure": {"cell": {"a": 3.92, "c": 9.57}, "sites": [["Y", "2a", 0, 0, 0], ["Fe", "2c", 0, 0.5, 0.25], ["Ru", "2d", 0, 0.5, 0.75], ["P", "4e", 0, 0, 0.3707]], "relaxed_in": "r²SCAN", "starting_structure": "a calculated one from the Alexandria database"}, "values": {"magnetic_order": "none", "kind_of_order_is_decided_in_this_method": true, "net_moment_μB_per_formula_unit": 0.0}, "ground_state": {"method": "r²SCAN", "program": "dft", "energy_above_hull_meV_per_atom": 67}, "notes_on_the_results": {"notes": ["No lower state came from starting with parallel or opposed spins."]}}